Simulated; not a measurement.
{"formula": "BaCaFe4O7", "space_group": "Cc", "property": "electronic permittivity and Born charges", "method": {"name": "HSE06 perturbation theory, with the ions held, on the structure from r²SCAN+U (U = 2.5 eV on Fe), in its magnetic order", "program": "dft", "known_error": "In our tests of HSE06 on 15 magnetic insulators, beside four in which it gave no value or didn't finish, the electronic permittivity was typically 6% from the measured one, and no crystal's mean error was much over 10%, except in two compounds of Eu, whose values were 20 and 51% too high."}, "notes": ["The indices and the reflectance, at normal incidence, hold well below the gap and above the vibrations, and the polarisability is by Clausius and Mossotti's relation. A single permittivity is a mean over directions, and the single index and the reflectance follow from the mean electronic permittivity. The principal indices are listed lowest first, and the birefringence is their spread.", "Tensors have x along a and y in the plane of a and b, and a Born tensor is that of the atom at its site's listed position, with a row for each direction of the field. An element's sites are numbered in the structure's order.", "The structure's stability wasn't tested in HSE06.", "The remaining notes are on the crystal's structure and ground state.", "In our tests on oxides, the gap in r²SCAN with a U missed measured ones by 0.5 eV on average, and was about as often too wide as too narrow.", "r²SCAN+U can choose the wrong magnetic order, or give one to a crystal that really has none.", "With a U, an order of the d orbitals can distort a crystal far more than it really does."], "caution": "The crystal's structure or ground state is in some doubt; see the notes after the results.", "values": {"electronic_permittivity": 4.16, "refractive_index": 2.04, "principal_refractive_indices": [2.024, 2.035, 2.057], "birefringence": 0.033, "reflectance_below_the_gap": 0.117, "electronic_polarisability_Å3_per_formula_unit": 22.3, "electronic_permittivity_tensor": [[4.23, 0, -0.02], [0, 4.14, 0], [-0.02, 0, 4.1]], "born_charges_e": [{"site": "Ba", "mean": 2.72, "tensor": [[2.75, 0, -0.13], [-0.18, 2.67, 0.15], [-0.16, 0.17, 2.74]]}, {"site": "Ca", "mean": 2.66, "tensor": [[2.63, 0.08, 0.07], [-0.07, 2.79, -0.04], [-0.02, -0.01, 2.56]]}, {"site": "Fe1", "mean": 2.88, "tensor": [[2.75, -0.02, 0.01], [0.03, 2.61, -0.03], [0.12, -0.01, 3.28]]}, {"site": "Fe2", "mean": 2.71, "tensor": [[2.83, -0.05, 0.31], [-0.19, 2.87, -0.18], [-0.16, -0.01, 2.44]]}, {"site": "Fe3", "mean": 2.12, "tensor": [[2.46, 0.01, -0.48], [0.03, 1.85, 0.55], [-0.06, 0.43, 2.05]]}, {"site": "Fe4", "mean": 2.06, "tensor": [[2.14, -0.3, 0.09], [-0.05, 1.94, -0.29], [-0.01, -0.25, 2.09]]}, {"site": "O1", "mean": -2.26, "tensor": [[-2.16, 0.16, 0.27], [0.09, -1.86, -0.02], [0.25, -0.04, -2.76]]}, {"site": "O2", "mean": -2.26, "tensor": [[-2.87, 0.31, 0], [0.08, -2.24, 0.19], [0.1, 0.12, -1.66]]}, {"site": "O3", "mean": -2.09, "tensor": [[-2.09, 0.24, 0.07], [0.12, -2.51, 0.3], [0.14, 0.27, -1.68]]}, {"site": "O4", "mean": -2.16, "tensor": [[-2.64, 0.2, 0.43], [0.27, -1.67, -0.25], [0.26, -0.27, -2.18]]}, {"site": "O5", "mean": -2.19, "tensor": [[-2.21, 0.46, -0.09], [0.09, -2.21, -0.27], [-0.19, -0.09, -2.15]]}, {"site": "O6", "mean": -2.07, "tensor": [[-1.86, 0.4, -0.49], [0.47, -1.9, 0.24], [-0.3, 0.06, -2.44]]}, {"site": "O7", "mean": -2.12, "tensor": [[-1.73, 0.23, -0.06], [0.26, -2.35, 0.4], [0.03, 0.36, -2.29]]}]}, "structure": {"cell": {"a": 6.433, "b": 10.957, "c": 10.348, "beta": 91.28}, "sites": [["Ba", "4a", 0, 0.1693, 0], ["Ca", "4a", 0.0056, 0.1697, 0.624], ["Fe", "4a", 0.0089, 0.4933, 0.5615], ["Fe", "4a", 0.2656, 0.0868, 0.3144], ["Fe", "4a", 0.2804, 0.4255, 0.8165], ["Fe", "4a", 0.4738, 0.1828, 0.809], ["O", "4a", 0.002, 0.5, 0.2454], ["O", "4a", 0.0421, 0.0166, 0.7771], ["O", "4a", 0.2453, 0.2444, 0.2493], ["O", "4a", 0.269, 0.4592, 0.0025], ["O", "4a", 0.277, 0.2822, 0.7117], ["O", "4a", 0.3046, 0.1023, 0.495], ["O", "4a", 0.4302, 0.1578, 0.9912]], "relaxed_in": "r²SCAN+U (U = 2.5 eV on Fe)", "starting_structure": "a calculated one from the Open Quantum Materials Database"}, "ground_state": {"method": "r²SCAN+U", "program": "dft", "energy_above_hull_meV_per_atom": 23, "magnetic_order": "antiferromagnetic"}, "notes_on_the_results": {"notes": ["The remaining notes are on the crystal's structure and ground state.", "The crystal's relaxation began in space group P31c with 26 atoms in the primitive cell, and didn't keep that symmetry.", "Started from a learned potential's guess instead, DFT relaxes the crystal into another form, with space group Cc and 13.99 Å³ per atom, which is 3 meV per atom lower.", "The lowest calculated mixture of competing phases rests on the fitted energy of Fe, with which that metal's compounds are usually off by 0.1 eV for each of its atoms, and seldom by over 0.3. Alloys and other metal-rich compounds of Fe are left out in r²SCAN+U, and one of them might lower the mixture."]}, "run_times": {"this_property": ["HSE06 single point (52 atoms, 12 k-points, spin-polarised): 68 min on 16 vCPUs (AMD EPYC).", "HSE06 DFPT permittivity and Born charges with their ground state (52 atoms, 12 k-points, further k-points of its own for the field's response, spin-polarised): 78 min on 32 vCPUs (Intel Xeon).", "Together these used 60 vCPU-hours."]}}